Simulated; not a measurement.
{"formula": "Dy3Rh4Ge13", "space_group": "Pm-3n", "property": "orbital make-up of the electronic states", "method": {"name": "r²SCAN, with Löwdin's projections of the states", "program": "our DFT code", "known_error": "In our tests on 61 crystals, our DFT code and VASP agreed within 0.05 eV on a centre and 1 point on a share nine times in ten, but another choice of orbitals often changes a share by 10 to 60% of itself, and typically moves a centre by 0.1 eV, or by 0.3 for an early metal's d and 0.7 for a metal's p."}, "notes": ["Our DFT code projects the states on free atoms' orbitals, made orthogonal by Löwdin's method, and our own script averages over energy, so counts and shares are approximate.", "A shell's centre is the mean energy of the middle 80% of its filled states, over all its element's atoms, and its marks are the means around their 10% and 90% points. Its count includes its share of the bonds, so a formally empty shell has one too.", "Energies are from the Fermi level, and states are counted down to −12 eV, or −17 for Dy 5d, Ge 4s and Ge 4p. A shell may have gaps between its marks, so its centre is a mean and needn't be a level. Weight in a distant band can pull a mark far out, and the centre too.", "Densities of states are of both spins, and are converged to about 5%, except beside narrow peaks and in dips. Those at the Fermi level are averaged over about 0.1 eV, so beside a steep edge they take in its tail.", "The rest of the states lies in shells that aren't named, such as most elements' outer s, or in no orbital, as between the atoms. Most metals' empty p shells aren't projected on, so their neighbours' counts and shares take in part of that weight.", "The d shell of Dy is wide enough to take in part of the neighbours' states, so its weight in the filled states and at the Fermi level can be too high.", "The remaining notes are on the crystal's structure and ground state.", "Dy is calculated as trivalent, with its 4f electrons held in the core, so their moment and levels are left out. Its PAW file is pslibrary's, regenerated with an added f projector that was set by agreement with VASP."], "structure": {"cell": {"a": 8.952}, "sites": [["Dy", "6c", 0.25, 0, 0.5], ["Rh", "8e", 0.25, 0.25, 0.25], ["Ge", "2a", 0, 0, 0], ["Ge", "24k", 0, 0.1465, 0.3087]], "relaxed_in": "r²SCAN", "starting_structure": "a calculated one from the Materials Project"}, "values": {"filled_shells": {"Dy 5d": {"electrons_per_atom": 2.2, "centre_eV": -3.59, "lower_mark_eV": -9.2, "upper_mark_eV": -0.7}, "Rh 4d": {"electrons_per_atom": 8.3, "centre_eV": -3.52, "lower_mark_eV": -5.7, "upper_mark_eV": -1.7}, "Ge 4s": {"electrons_per_atom": 1.5, "centre_eV": -8.55, "lower_mark_eV": -11.3, "upper_mark_eV": -3.0}, "Ge 4p": {"electrons_per_atom": 2.6, "centre_eV": -3.58, "lower_mark_eV": -8.3, "upper_mark_eV": -0.8}}, "states_at_the_fermi_level_per_eV_per_atom": 0.27, "mean_states_per_eV_per_atom_in_ranges_from_the_fermi_level": {"−1.5 to 0 eV": 0.38, "−0.3 to 0 eV": 0.33, "0 to 0.3 eV": 0.24, "0 to 1.5 eV": 0.36}, "shares_at_the_fermi_level_percent": {"Ge 4p": 57, "Dy 5d": 15, "Rh 4d": 14, "Ge 4s": 9, "the rest": 6}, "states_at_the_fermi_level_per_eV_per_atom_of_its_element": {"Dy 5d": 0.26, "Rh 4d": 0.19, "Ge 4s": 0.038, "Ge 4p": 0.24}}, "ground_state": {"method": "r²SCAN", "program": "our DFT code", "energy_above_hull_meV_per_atom": 73, "magnetic_order_without_4f_moments": "none"}, "notes_on_the_results": {"notes": ["Within 1.5 eV of the Fermi level the density of states, per eV and atom and averaged over about 0.1 eV, is highest (0.69) at the upper end of that range. Within 1.5 eV of the Fermi level it is lowest (0.21) at +0.25 eV."]}, "run_times": {"this_property": ["Our DFT code, r²SCAN single point with density of states (40 atoms, 4×4×4 k-mesh, 8×8×8 k-mesh for the density of states): 2.5 min on 16 vCPUs (Intel Xeon)."]}}